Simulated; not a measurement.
{"formula": "C12H26Cl4N2O2Pt", "space_group": "P-1", "property": "band gap under pressure", "method": {"name": "r²SCAN+rVV10, from cells of slightly less and more volume with the shape and atoms relaxed, at 0 K", "program": "dft", "known_error": "In our tests of r²SCAN on nine mostly stiff crystals without moments, the gap's dE/d ln V was on average 1.0 eV from the measured one and its dE/dP 7 meV per GPa, though a soft crystal's error per GPa can be many times that."}, "notes": ["Its molecules, chains or layers are only weakly bound to one another, so the modulus, and any slope per GPa, is rough.", "The slopes leave out spin–orbit coupling, which can change them.", "The remaining notes are on the crystal's structure and ground state.", "In a crystal of molecules, the gap in r²SCAN+rVV10 was typically 35 to 45% narrower than by G₀W₀ in our tests."], "caution": "The crystal's structure or ground state is in some doubt; see the notes after the results.", "values": {"gap_slope_with_pressure_meV_per_GPa": -115, "gap_slope_with_log_volume_eV": 1.16, "least_direct_gap_slope_with_log_volume_eV": 1.08, "hydrostatic_bulk_modulus_GPa": 10.1}, "structure": {"cell": {"a": 6.228, "b": 8.05, "c": 10.455, "alpha": 91.18, "beta": 106.13, "gamma": 107.02}, "sites": [["N", "2i", 0.1661, 0.1004, 0.8652], ["H", "2i", 0.0508, 0.3382, 0.4538], ["H", "2i", 0.1525, 0.1675, 0.2872], ["H", "2i", 0.1318, 0.0594, 0.4303], ["H", "2i", 0.2132, 0.8337, 0.5657], ["H", "2i", 0.171, 0.7168, 0.7026], ["H", "2i", 0.196, 0.5555, 0.2902], ["H", "2i", 0.2537, 0.4334, 0.8014], ["H", "2i", 0.3014, 0.209, 0.9102], ["H", "2i", 0.3109, 0.4829, 0.6476], ["H", "2i", 0.2838, 0.7843, 0.3358], ["H", "2i", 0.4287, 0.6523, 0.439], ["H", "2i", 0.4331, 0.7242, 0.1548], ["H", "2i", 0.5315, 0.5725, 0.8008], ["Pt", "1a", 0, 0, 0], ["C", "2i", 0.0319, 0.1039, 0.3418], ["C", "2i", 0.0834, 0.7697, 0.6154], ["C", "2i", 0.1466, 0.0544, 0.7426], ["C", "2i", 0.3877, 0.4562, 0.7493], ["C", "2i", 0.3462, 0.6711, 0.3357], ["C", "2i", 0.4823, 0.304, 0.7451], ["O", "2i", 0.2879, 0.1459, 0.678], ["Cl", "2i", 0.011, 0.7168, 0.9563], ["Cl", "2i", 0.3765, 0.0677, 0.1492]], "relaxed_in": "r²SCAN+rVV10", "starting_structure": "a measured one from the Crystallography Open Database"}, "ground_state": {"method": "r²SCAN+rVV10", "program": "dft", "energy_above_hull_meV_per_atom": 141, "band_gap_eV": 2.48, "band_gap_with_spin_orbit_eV": 2.42, "magnetic_order": "none"}, "notes_on_the_results": {"notes": ["With 2% less and more volume (steps of 0.02 in ln V), and the shape and atoms relaxed, the pressure changes by +0.22 and −0.18 GPa, which is a bulk modulus of 10.1 GPa. Each 1% of volume changes a by 0.52%, b by 0.35% and c by 0.17%, and the angles too.", "The r²SCAN+rVV10 gap changes by −24 meV when squeezed and by +23 meV when stretched, so dE/d ln V is 1.16 eV and dE/dP is −114.7 meV per GPa.", "The least direct gap changes by −22 meV when squeezed and by +21 meV when stretched, so its dE/d ln V is 1.08 eV and its dE/dP is −106.6 meV per GPa.", "The remaining notes are on the crystal's structure and ground state.", "The crystal's relaxation moved far from the starting structure.", "Its volume ends 6% smaller than in the measured structure from which it began. The calculation leaves out thermal and zero-point expansion."]}, "run_times": {"this_property": ["r²SCAN+rVV10 relaxation in a fixed cell, 11 runs (47 atoms, 90 k-points): from 31 s (2 steps) to 2.1 min (10 steps) on 16 vCPUs (Intel Xeon), summing to 13 min.", "r²SCAN+rVV10 single point with band energies, 3 runs (47 atoms, 24 k-points, bands at 41 k-points): 13 to 24 s each on 16 vCPUs (Intel Xeon), summing to 58 s.", "Together these used 3.8 vCPU-hours."]}}